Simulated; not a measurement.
{"formula": "CdO", "space_group": "Fm-3m", "property": "the electronic and static permittivities, Born charges and optical vibrations at Γ", "method": {"name": "the dielectric response, starting from the crystal as relaxed in B3LYP", "program": "our DFT code", "run_in": "B3LYP", "by_quantity": ["birefringence: B3LYP, of the electrons alone, at long wavelengths; in size", "refractive index: B3LYP, of the electrons alone, at long wavelengths"], "in_general": "Perturbation theory gives the electronic permittivity and, except in most magnets, the Born charges. Where it can't take the ground state's functional, another stands in. Harmonic vibrations give the ions' part. Against measurements, r²SCAN's electronic permittivity was typically 5% off (HSE06's 2%), at worst 31% high or 66% low, and the top frequency 3%. Across 120 crystals, r²SCAN's static permittivity was typically 4% off below 20, and 21% above. Our DFT code gives the electrons' response and force constants. A repeat uses VASP. Our own scripts take slopes where runs give only forces or Berry phases, impose symmetry and sum rules, find the modes, and apply Gonze and Lee's formulas."}, "caution": "Some of these results are doubtful; see the notes after them.", "values": {"electronic_permittivity": 5.36, "static_permittivity": 21.2, "refractive_index": 2.316, "birefringence": 0, "lowest_optical_vibration_at_Γ_in_cm⁻¹": 227, "highest_vibration_at_Γ_without_the_longitudinal_shift_in_cm⁻¹": 227, "highest_vibration_at_Γ_with_the_longitudinal_shift_in_cm⁻¹": 451}, "structure": {"cell": {"a": 4.763}, "sites": [["Cd", "4a", 0, 0, 0], ["O", "4b", 0.5, 0.5, 0.5]], "relaxed_in": "B3LYP", "starting_structure": "a measured one from the Crystallography Open Database"}, "notes_on_the_results": {"notes": ["Our DFT code calculated the response to a field and the vibrations at Γ by perturbation theory in B3LYP, for the relaxed crystal. The field's k-mesh was a little too coarse. So the response is corrected by two thirds of the change that r²SCAN shows from that mesh to a converged one, since HSE06's electronic permittivity changed by about that share in our tests. Uncorrected, its mean is 5.31.", "Electronic permittivity ε∞, with the ions held: 5.36. Well below the gap and above the vibrations, the mean gives a refractive index of 2.316.", "Born charges in e, as means over directions: Cd +2.50, O −2.50.", "Static permittivity, with the ions free and the cell held: 21.2. The ions' part comes from the vibration at 227 cm⁻¹, whose kinetic energy is 88% O and 12% Cd.", "Optical vibrations at Γ, without the longitudinal shift, in cm⁻¹: 227* (×3). Those marked * are infrared-active. With the field that a long polar wave brings, the highest frequency in any direction is 451 cm⁻¹."], "on_the_method": {"caveats": ["Our DFT code calculated the response to a field and the vibrations at Γ by perturbation theory in B3LYP, for the relaxed crystal. The field's k-mesh was a little too coarse. So the response is corrected by two thirds of the change that r²SCAN shows from that mesh to a converged one, since HSE06's electronic permittivity changed by about that share in our tests."]}}, "run_times": {"this_calculation": ["Our DFT code, B3LYP DFPT Γ-point phonons with their ground state (2 atoms, 11×11×11 k-mesh): 51 s on 16 vCPUs (Intel Xeon).", "Our DFT code, B3LYP single point (2 atoms, 7×7×7 k-mesh): 4 s on 16 vCPUs (Intel Xeon).", "Our DFT code, B3LYP DFPT permittivity and Born charges with their ground state, 2 runs (2 atoms): 24 s (10×10×10 k-mesh) and 38 s (7×7×7 k-mesh) on 16 vCPUs (Intel Xeon).", "Our DFT code, r²SCAN DFPT permittivity and Born charges with their ground state, 2 runs (2 atoms): 29 s (10×10×10 k-mesh) and 61 s (9×9×9 k-mesh, 12×12×12 non-uniform k-mesh for the field's response in a reduced basis) on 4 vCPUs (Intel Xeon).", "Together these used 37 vCPU-minutes."]}}